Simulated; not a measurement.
{"formula": "Mo2RhPd", "space_group": "P4/mmm", "property": "electric field gradients and quadrupole couplings", "method": {"name": "r²SCAN", "program": "our DFT code", "known_error": "In our tests on 74 crystals, 83 quadrupole couplings of various elements lay typically 10% from the measured ones, and within 25% four times in five, though small ones can be far off."}, "notes": ["The gradients are for atoms at rest. Vzz is the tensor's principal value of largest size. A coupling is the size of eQVzz/h, for the isotope's tabulated quadrupole moment Q (Stone, IAEA, INDC(NDS)-0833, 2021).", "The gradient at Pd is what is left of large parts that cancel. In our repeats of gradients over 0.3 × 10²¹ V/m² that passed our other checks, our DFT code's and VASP's sizes differed by over a quarter at 3 of 36 sites of Pd and 12 of 55 of Pt."], "caution": "Some of these results are doubtful; see the notes after them.", "values": {"sites": {"Mo": {"Vzz_1e21_V_per_m2": 0.35, "asymmetry": 0.0, "Vzz_axis": "along c", "isotope": "95Mo", "quadrupole_coupling_size_MHz": 0.186, "highest_NQR_line_MHz": 0.056}, "Rh": {"Vzz_1e21_V_per_m2": 0.04}, "Pd": {"Vzz_1e21_V_per_m2": -0.75, "asymmetry": 0.0, "isotope": "105Pd", "quadrupole_coupling_size_MHz": 11.9, "highest_NQR_line_MHz": 3.58}}}, "structure": {"cell": {"a": 2.706, "c": 8.051}, "sites": [["Mo", "2g", 0, 0, 0.243], ["Rh", "1c", 0.5, 0.5, 0], ["Pd", "1d", 0.5, 0.5, 0.5]], "relaxed_in": "r²SCAN", "starting_structure": "a calculated one from the Alexandria database"}, "ground_state": {"method": "r²SCAN", "program": "our DFT code", "energy_above_hull_meV_per_atom": 61, "magnetic_order": "none"}, "repeats": [{"of": "a calculation of field gradients", "report": ["Electric field gradients at Mo, by VASP in r²SCAN, for the crystal at rest. Vzz is the tensor's principal value of largest size, in 10²¹ V/m², and η its asymmetry. C_Q is the size of eQVzz/h, for ⁹⁵Mo, which has spin 5/2 and Q = −22 mb. Every atom is held where it was in our DFT code's calculation of the field gradients.", "Mo: Vzz = +0.148 along c and η = 0, so ⁹⁵Mo has C_Q = 0.079 MHz and its highest NQR line at 0.024 MHz. A coarser mesh of k-points changes it by 32%.", "Vzz at other sites: Rh −0.24, Pd −1.36.", "In our tests in r²SCAN, gradients of under 10²¹ V/m² differed between the two codes by 0.09 × 10²¹ or more at one site in ten.", "The second code's gradient isn't settled between its two meshes of k-points. The number of sites follows from the structure, which the repeat holds, so it isn't checked."]}], "notes_on_the_results": {"notes": ["At Mo, a coarser mesh of k-points changes the gradient by 15%.", "By Löwdin's projections, Mo's d orbitals hold 5.24 electrons, and dxy + dx²−y² − (dxz + dyz)/2 − dz² is +0.16, with z along the axis of Vzz. These counts move charge from anions to cations, so they compare only between sites with like neighbours, and to about 0.03 electron. A positive imbalance makes Vzz more positive, but uneven p orbitals, which aren't counted, often outweigh it.", "At Rh and Pd, a coarser mesh of k-points may change the gradient by up to a quarter, or by 0.04 × 10²¹ V/m² where it is small.", "At Rh the asymmetry comes out as 0.00. Only Vzz is given as a value, and it shows only that the gradient is near zero, since in a metal so small a one may be mostly the k-mesh's noise."]}, "run_times": {"this_property": ["Our DFT code, r²SCAN single point with electric field gradients (4 atoms, 16,820 k-points): 17 s on 16 vCPUs (AMD EPYC).", "Our DFT code, r²SCAN single point with electric field gradients (4 atoms, 6,174 k-points): 28 s on 4 vCPUs (AMD EPYC).", "Our DFT code, r²SCAN single point (4 atoms, 3,468 k-points): 16 s on 4 vCPUs (AMD EPYC).", "Together these used 7.5 vCPU-minutes."]}}